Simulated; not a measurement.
{"material": "TiNi on CdZnTe₂(001)", "family": "metallic compounds on III–V and II–VI semiconductors", "design": {"semiconductor": "CdZnTe2", "face": "(001)", "contact": "TiNi"}, "name": "TiNi on CdZnTe₂(001)", "semiconductor": "CdZnTe2", "semiconductor_face": "(001)", "contact": "TiNi", "contact_structure": "relaxed from COD 9010010", "contact_space_group": "P2_1/m", "spin": "none, so any magnetic order is left out", "terminating_element": null, "segregated_element": null, "method": "Periodic cells of alternating semiconductor and contact, each with two interfaces and its own orientation of the contact, which takes the strain. The learned potential PET-MAD chose each cell's endings and arrangement. Our DFT code then relaxed all but the semiconductor's middle in r²SCAN (PAW, 480 eV). A barrier joins r²SCAN's Fermi level to the bulk's HSE06 band edges through the electrostatic potential in that middle, with spin–orbit coupling in the valence edge. It and the interface energy are means of the cell's two interfaces. The interface energy is against the bulk semiconductor and the strained contact, whose strain energy is the learned potential's, at the chemical potentials given, which are in the middle of any range that is left free, and against the pure element for any added atoms. That with no reservoir has each cell at the potentials that favour it least, of those that the two crystals allow with the difference between the two mixed elements held as given. A relaxation has settled once its forces are under 0.12 eV/Å and the next step promises under 0.03 eV, or once they are under 0.35 eV/Å and two steps have gained under 0.03 eV.", "check_against_measurements": {"summary": "This method failed its comparison with measurements on such contacts. Against 47 published barriers of cleanly laid contacts on III–V crystals, nearly all pure metals and two on an antimony-covered face, it was 0.30 eV off (root mean square), and 0.19 eV too low on average. The difference between two contacts on one crystal was 0.22 eV off, which is worse than the 0.17 eV of predicting none, though the difference between two semiconductors under one metal did beat that. These compounds, the ordered alloys and interface energies are unchecked. So these values are this method's, and aren't known to be a real contact's.", "properties": {}}, "notes": ["with one cell, the barrier is that of the arrangement found, and another search could give a different one", "every interface is clean and at 0 K; the search lets the outer 3 to 4 Å of each crystal mix, which for a reactive metal can take up most or all of the contact, as that may be only 11 Å thick", "the search is short and can miss the lowest arrangement, and the barriers have no image lowering or band bending", "the k-mesh is shifted to leave out the zone's centre, so states at a band's very edge aren't sampled; a negative barrier means that the Fermi level lies in the band, and its size is rough", "VASP supplied the band edges' small steps from the k-mesh to the true extrema, and the spin–orbit shift", "the two mixed elements' chemical potentials differ as the energies of formation of CdTe and ZnTe do, or as nearly as the contact allows", "CdZnTe₂ is an ordered crystal, which stands for the alloy with equal parts", "a parent compound's calculated gap is 0.2 to 0.4 eV too narrow, so this crystal's is probably narrower than the real alloy's", "the comparison with measurements above has no II–VI crystal; in a separate one, electron barriers on ZnS, ZnTe and CdTe were nearly 0.4 eV too low"], "caution": "Some of these results are doubtful; see the notes after them.", "electron_barrier_eV": 0.43, "hole_barrier_eV": 1.05, "hse06_band_gap_eV": 1.48, "interface_energy_J_per_m2": 1.08, "interface_energy_with_no_reservoir_J_per_m2": 1.3, "values_are": "means over the cells", "cells_without_a_result": 0, "barrier_standard_error_eV": 0.14, "barrier_standard_error_is": "from the 0.14 eV by which such a contact's cells usually scatter", "chemical_potentials_against_the_elements_eV": {"Cd": -0.56, "Zn": -0.56, "Te": -0.56, "Ti": -0.41, "Ni": -0.41}, "cells": [{"contact_face": "(010)", "contact_strains_percent": [2.5, -4.6], "area_angstrom2": 39.9, "formula": "Cd8Ni25Te18Ti25Zn8", "electron_barrier_eV": 0.43, "hole_barrier_eV": 1.05, "interface_energy_J_per_m2": 1.08, "k_mesh": [4, 4, 1], "largest_force_eV_per_angstrom": 0.052, "relaxation_settled": true, "thickest_mixed_layer_angstrom": 0.0, "contact_atoms": 50, "contact_atoms_over_3.6_angstrom_from_the_semiconductors": 36, "structure_from_the_learned_potential": {"lattice_angstrom": [[4.468, 4.468, 0.0], [-4.468, 4.468, 0.0], [-0.806, -1.318, 43.399]], "species": ["Ti", "Ti", "Ti", "Ni", "Ni", "Ni", "Ti", "Ti", "Ti", "Ni", "Ni", "Ni", "Te", "Te", "Cd", "Cd", "Te", "Te", "Zn", "Zn", "Te", "Te", "Cd", "Cd", "Te", "Te", "Zn", "Zn", "Te", "Te", "Cd", "Cd", "Te", "Te", "Zn", "Zn", "Te", "Te", "Cd", "Cd", "Te", "Te", "Zn", "Te", "Te", "Zn", "Ti", "Ni", "Ti", "Ni", "Ni", "Ti", "Ti", "Ni", "Ni", "Ni", "Ti", "Ni", "Ti", "Ti", "Ni", "Ni", "Ni", "Ti", "Ti", "Ti", "Ti", "Ti", "Ti", "Ni", "Ni", "Ni", "Ni", "Ni", "Ni", "Ti", "Ti", "Ti", "Ti", "Ti", "Ti", "Ni", "Ni", "Ni"], "cartesian_positions_angstrom": [[-2.071, 6.73, -16.461], [-2.052, 3.842, -16.448], [2.48, 5.275, -16.412], [0.029, 5.299, -16.426], [-0.023, 8.159, -16.378], [-0.052, 2.417, -16.37], [0.386, 0.83, -14.499], [0.64, 3.893, -14.488], [0.655, 6.747, -14.484], [-1.455, 5.294, -14.402], [2.993, 3.382, -14.384], [-1.377, 2.639, -14.281], [2.433, 5.162, -12.721], [-2.596, 4.095, -12.461], [-1.052, 6.639, -12.049], [-2.176, 2.216, -10.127], [-0.282, 6.688, -9.296], [0.386, 2.242, -9.376], [-0.004, 0.099, -7.84], [-0.005, 4.364, -7.83], [2.234, 4.468, -6.376], [-2.234, 4.468, -6.376], [2.234, 2.234, -4.653], [2.234, 6.702, -4.653], [0.0, 6.702, -2.929], [0.0, 2.234, -2.929], [0.0, 0.0, -1.464], [0.0, 4.468, -1.464], [2.234, 4.468, 0.0], [-2.234, 4.468, 0.0], [2.234, 2.234, 1.724], [2.234, 6.702, 1.724], [0.0, 6.702, 3.447], [0.0, 2.234, 3.447], [0.0, 0.0, 4.912], [0.0, 4.468, 4.912], [2.234, 4.468, 6.376], [-2.234, 4.468, 6.376], [2.256, 2.235, 8.046], [2.289, 6.702, 8.127], [-0.029, 6.551, 9.781], [0.095, 2.363, 9.859], [0.003, 8.894, 10.818], [-2.119, 4.257, 12.417], [2.179, 4.959, 12.449], [-0.459, 6.378, 12.591], [0.036, 2.394, 12.795], [0.004, 8.601, 13.375], [1.576, 6.98, 14.681], [-0.715, 3.9, 14.77], [-0.795, 1.331, 14.845], [1.772, 3.921, 14.951], [-2.81, 5.449, 14.947], [-0.785, 6.786, 14.935], [-2.31, 3.904, 16.811], [2.168, 5.578, 16.812], [-0.285, 8.454, 16.803], [2.197, 2.427, 16.897], [-0.258, 2.516, 16.857], [-0.248, 5.431, 16.891], [-0.792, 6.969, 18.889], [-0.804, 0.99, 18.865], [-0.81, 3.956, 18.884], [1.638, 6.954, 18.902], [-2.826, 5.449, 18.875], [1.658, 3.976, 18.846], [-0.281, 5.458, 20.898], [-0.284, 8.44, 20.905], [-0.28, 2.481, 20.905], [2.171, 5.44, 20.902], [-2.303, 3.982, 20.909], [2.163, 2.483, 20.902], [-0.809, 6.956, 22.937], [-0.81, 0.98, 22.94], [-0.803, 3.97, 22.925], [1.637, 6.95, 22.926], [-2.832, 5.456, 22.94], [1.644, 3.968, 22.94], [-0.277, 5.449, 24.941], [-0.307, 8.437, 25.0], [-0.278, 2.489, 24.942], [2.165, 5.466, 24.972], [-2.307, 3.956, 24.941], [2.17, 2.476, 24.971]]}, "structure_relaxed_in_r2scan": {"lattice_angstrom": [[4.468, 4.468, 0.0], [-4.468, 4.468, 0.0], [-0.81, -1.329, 43.391]], "species": ["Ti", "Ti", "Ti", "Ni", "Ni", "Ni", "Ti", "Ti", "Ti", "Ni", "Ni", "Ni", "Te", "Te", "Cd", "Cd", "Te", "Te", "Zn", "Zn", "Te", "Te", "Cd", "Cd", "Te", "Te", "Zn", "Zn", "Te", "Te", "Cd", "Cd", "Te", "Te", "Zn", "Zn", "Te", "Te", "Cd", "Cd", "Te", "Te", "Zn", "Te", "Te", "Zn", "Ti", "Ni", "Ti", "Ni", "Ni", "Ti", "Ti", "Ni", "Ni", "Ni", "Ti", "Ni", "Ti", "Ti", "Ni", "Ni", "Ni", "Ti", "Ti", "Ti", "Ti", "Ti", "Ti", "Ni", "Ni", "Ni", "Ni", "Ni", "Ni", "Ti", "Ti", "Ti", "Ti", "Ti", "Ti", "Ni", "Ni", "Ni"], "cartesian_positions_angstrom": [[-2.022, 6.734, -16.445], [-2.015, 3.844, -16.475], [2.487, 5.278, -16.442], [0.053, 5.244, -16.45], [-0.009, 8.302, -16.381], [-0.031, 2.358, -16.41], [0.383, 0.88, -14.43], [0.627, 3.852, -14.496], [0.635, 6.757, -14.596], [-1.434, 5.286, -14.434], [2.994, 3.364, -14.376], [-1.408, 2.646, -14.337], [2.433, 5.166, -12.741], [-2.608, 4.124, -12.466], [-0.893, 6.551, -12.097], [-2.186, 2.202, -10.18], [-0.28, 6.691, -9.279], [0.368, 2.252, -9.364], [-0.006, 0.115, -7.852], [-0.012, 4.366, -7.838], [2.234, 4.468, -6.376], [-2.234, 4.468, -6.376], [2.234, 2.234, -4.653], [2.234, 6.702, -4.653], [0.0, 6.702, -2.929], [0.0, 2.234, -2.929], [0.0, 0.0, -1.464], [0.0, 4.468, -1.464], [2.234, 4.468, 0.0], [-2.234, 4.468, 0.0], [2.234, 2.234, 1.724], [2.234, 6.702, 1.724], [0.0, 6.702, 3.447], [0.0, 2.234, 3.447], [0.0, 0.0, 4.912], [0.0, 4.468, 4.912], [2.234, 4.468, 6.376], [-2.234, 4.468, 6.376], [2.183, 2.237, 8.07], [2.278, 6.701, 8.131], [-0.057, 6.601, 9.747], [0.042, 2.39, 9.896], [-0.061, 8.916, 10.858], [-2.179, 4.31, 12.468], [2.104, 4.855, 12.375], [-0.375, 6.394, 12.533], [0.052, 2.371, 12.867], [-0.067, 8.611, 13.436], [1.58, 6.934, 14.705], [-0.72, 3.898, 14.796], [-0.755, 1.393, 14.898], [1.821, 3.918, 14.918], [-2.781, 5.437, 15.044], [-0.801, 6.734, 14.891], [-2.314, 3.818, 16.823], [2.157, 5.573, 16.82], [-0.27, 8.455, 16.76], [2.231, 2.498, 16.899], [-0.233, 2.513, 16.896], [-0.258, 5.434, 16.912], [-0.763, 6.986, 18.884], [-0.778, 0.964, 18.858], [-0.785, 3.949, 18.876], [1.665, 6.942, 18.907], [-2.803, 5.442, 18.825], [1.687, 3.973, 18.86], [-0.28, 5.453, 20.875], [-0.278, 8.435, 20.913], [-0.279, 2.475, 20.892], [2.173, 5.436, 20.899], [-2.304, 3.998, 20.899], [2.162, 2.463, 20.885], [-0.778, 6.924, 22.921], [-0.771, 0.999, 22.922], [-0.77, 3.97, 22.921], [1.664, 6.943, 22.909], [-2.794, 5.452, 22.932], [1.669, 3.965, 22.915], [-0.279, 5.456, 24.967], [-0.3, 8.443, 24.937], [-0.271, 2.472, 24.926], [2.154, 5.449, 24.939], [-2.311, 3.952, 24.939], [2.179, 2.483, 24.957]]}}], "notes_on_the_results": {"notes": ["in cell 1 the two interfaces together are rich in the semiconductor's anions, as the search could choose among a face's endings and add atoms; a real contact with fewer to draw on could have another barrier", "the search could add or remove atoms at the chemical potentials given, as if from a reservoir, and the interface energy includes what that gained; had the two crystals been their only source, with pure elements left over or the alloy's proportions shifted, the same cells would give 1.30 J/m², or less if those elements reacted in turn", "along (001) this ordered alloy is a stack of pure planes, and the search tried only three of each face's four endings, so which parent compound's layer meets the contact, and a surplus of up to a plane, may come from that limit or from only a slight preference"]}, "run_times": ["structure search with the learned potential PET-MAD (84 atoms): 374 s on 16 vCPUs (AMD EPYC).", "r²SCAN relaxation in our DFT code (84 atoms): 116 s on 16 vCPUs (Intel Xeon).", "r²SCAN single point in our DFT code (84 atoms): 326 s on 16 vCPUs (AMD EPYC)."]}